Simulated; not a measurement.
{"formula": "EuI3", "space_group": "Cmcm", "property": "relaxed structure and formation energy", "method": {"name": "r²SCAN+rVV10", "program": "dft", "known_error": "On layered crystals in our tests, it missed measured formation enthalpies by 0.08 eV per atom and volumes by 1.9% on average. Its competing phases and elements may have used any of our builds. Put on one zero, their energies agreed within 0.13 meV per atom in nine of ten, but about one magnetic run in fifty ended in another state."}, "notes": ["The values with spin–orbit coupling rest on a further run, with no atom moved and the spins started along c. All the others leave it out.", "The hull is built from a list of measured and predicted phases of these elements, in the same method. Most of those were relaxed by a learned potential and then loosely by DFT, which in a few left the potential's cell as it was.", "The states at the Fermi level are averaged over about 0.1 eV.", "A label such as I1 counts that element's sites, in the structure's order.", "r²SCAN can make the volume of a compound of divalent Eu 5% too small."], "caution": "Some of these results are doubtful; see the notes after them.", "values": {"formation_energy_eV_per_atom": -1.414, "energy_above_hull_meV_per_atom": 27, "cohesive_energy_eV_per_atom": 3.1, "band_gap_eV": 0.0, "states_at_fermi_level_per_eV_per_atom": 1.14, "unenhanced_sommerfeld_coefficient_mJ_per_K2_per_mol_of_atoms": 2.68, "density_g_per_cm3": 5.85, "volume_Å3_per_atom": 37.79, "magnetic_order": "ferromagnetic", "kind_of_order_is_decided_in_this_method": false, "net_moment_μB_per_formula_unit": 6.17, "formation_energy_with_spin_orbit_eV_per_atom": -1.423, "band_gap_with_spin_orbit_eV": 0.0, "states_at_fermi_level_with_spin_orbit_per_eV_per_atom": 1.23, "dimensions_of_bonding": 2, "is_polar": false, "nearest_neighbours_Å": {"Eu–I": 3.15}, "neighbours": {"Eu": "8 I (2 at 3.15, 4 at 3.25 and 2 at 3.46 Å)", "I1": "2 Eu at 3.15 Å (86° apart)", "I2": "3 Eu (2 at 3.25 and 1 at 3.46 Å)"}, "lowest_mixture_of_other_formulas": [{"formula": "Eu2I5", "space_group": "P2_1/m", "share_of_atoms": 0.875, "formation_energy_eV_per_atom": -1.647, "structure_is_by_analogy": true}, {"formula": "I2", "share_of_atoms": 0.125}], "energy_above_that_mixture_meV_per_atom": 27}, "structure": {"cell": {"a": 4.301, "b": 14.221, "c": 9.887}, "sites": [["Eu", "4c", 0, 0.2454, 0.25], ["I", "4c", 0, 0.5836, 0.25], ["I", "8f", 0, 0.1409, 0.5659]], "relaxed_in": "r²SCAN+rVV10", "before_relaxation": {"source": "a calculated one, made by putting other elements into a structure from the Materials Project or the Crystallography Open Database and relaxing it with the learned potential PET-OMat", "space_group": "Cmcm", "cell": {"a": 4.452, "b": 15.99, "c": 9.864}, "sites": [["Eu", "4c", 0, 0.2457, 0.25], ["I", "4c", 0, 0.6036, 0.25], ["I", "8f", 0, 0.1513, 0.5671]]}}, "notes_on_the_results": {"notes": ["DFT reaches this structure both by itself and after a learned potential has taken the relaxation's first steps. No distortion of lower symmetry was looked for, except any that an order of spins or orbitals brings, so the crystal may be unstable against one.", "Through its 8 I, Eu shares faces with 2 Eu, and edges with 4 Eu.", "The strongest bonds, judged by their lengths, form layers, and the shortest contact between those is I–I at 4.21 Å.", "The formation energy is relative to distorted bcc Eu (antiferromagnetic in r²SCAN+rVV10) and solid I₂.", "Another structure of this formula, one built by analogy with a form of YI₃, in space group R-3, lies 47 meV per atom above the crystal.", "Not all of this formula's structures in our list were calculated, and another may lie nearer to the crystal in energy than the one that is 47 meV per atom higher.", "The magnetic order is undecided, since the lowest states are too close to rank with confidence.", "It has no gap, as the valence and conduction bands overlap, by at least 0.33 eV. r²SCAN puts europium's filled 4f states too high, which often closes a gap, and then makes its magnetic order unreliable. In that functional the crystal's electrons nearly fill whole bands, so the real one may well be a semiconductor.", "r²SCAN+rVV10 can choose the wrong magnetic order in a metal."]}, "run_times": {"relaxation_and_ground_state": ["r²SCAN+rVV10 single point, 6 runs (8 atoms, spin-polarised): from 11 s (45 k-points) to 47 s (96 k-points, light settings) on 4 vCPUs, summing to 3.1 min.", "r²SCAN+rVV10 single point, 8 runs (16 atoms, 48 k-points, spin-polarised, light settings): 7 to 33 s each on 16 vCPUs, summing to 2.2 min.", "r²SCAN+rVV10 relaxation, 5 runs (8 atoms, spin-polarised): from 15 s (81 k-points, 2 steps) to 2.2 min (120 k-points, 9 steps) on 4 vCPUs (Intel Xeon), summing to 6.2 min.", "r²SCAN+rVV10 relaxation, 3 runs (spin-polarised): from 43 s (8 atoms, 320 k-points, 4 steps) to 2.0 min (16 atoms, 160 k-points, 6 steps) on 16 vCPUs (Intel Xeon), summing to 3.8 min.", "r²SCAN+rVV10 single point with band energies, 3 runs (8 atoms, 320 k-points, spin-polarised): from 17 s (bands at 25 k-points) to 38 s (bands at 166 k-points) on 16 vCPUs, summing to 75 s.", "r²SCAN+rVV10 single point with density of states (8 atoms, 81 k-points, 648-point k-mesh for the density of states, spin-polarised): 9 s on 16 vCPUs (AMD EPYC).", "r²SCAN+rVV10+SOC single point with density of states (8 atoms, 81 k-points, 648-point k-mesh for the density of states): 63 s on 16 vCPUs (Intel Xeon).", "Together these used 2.9 vCPU-hours."]}}